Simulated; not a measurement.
{"series": "Monolayers of CuInP₂S₆'s type, with Cu, La and X", "what_changes": "the element X", "about": "These values are gathered from the members' own records, and the series may have further members that aren't given here. A pair of members is compared in the methods that have both. The methods disagree on it if two put it in opposite orders, each by more than any stated margin, and it's otherwise too close to tell if one is within that margin. Signs are counted likewise. A percentage is null where the mean size is within the margin. Agreement between methods doesn't show that they're right.", "quantities": [{"quantity": "the size of the polarisation, in pC/m", "methods_and_checks": ["Plane-wave PAW DFT in VASP, for free-standing layers with static nuclei, each in its method's own structure. Any values in HSE06 or the RPA are instead single points on the r²SCAN+rVV10 structures. Each layer's type of structure is assumed, and it may never have been made in that form. The cell is hexagonal, with 10 atoms. The polar shift is the height of the mobile ion (Cu or Ag) over the middle of the chalcogens' two planes. The barrier is the top of the path over the polar form, with that form's lattice held. Polarisations, energies and gaps weren't checked against measurements. r²SCAN+rVV10's polar displacements are 21% off those measured in bulk crystals."], "members": [{"member": "CuLaP₂Se₆", "note": "In r²SCAN+rVV10, r²SCAN, PBEsol and LDA another form lies lower.", "r²SCAN+rVV10": 0.16, "r²SCAN": 0.44, "PBEsol": 0.65, "LDA": 1.02, "HSE06": 0.14}, {"member": "CuLaP₂S₆", "note": "In r²SCAN+rVV10, r²SCAN, PBEsol and LDA another form lies lower.", "r²SCAN+rVV10": 0.36, "r²SCAN": 0.19, "PBEsol": 1.18, "LDA": 1.86, "HSE06": 0.41}], "agreement": {"margin": 0.1, "all methods": {"on_each_member's_sign": {"agree": 2, "disagree": 0}, "on_each_pair's_order": {"agree": 0, "disagree": 1}}, "r²SCAN against r²SCAN+rVV10": {"on_each_member's_sign": {"agree": 2, "disagree": 0}, "on_each_pair's_order": {"agree": 0, "disagree": 1}, "mean_difference": 0.055, "mean_absolute_difference_as_percent_of_the_mean_size": 86.5, "mean_absolute_difference_in_changes_between_members_as_percent_of_their_mean_size": 225.0}, "PBEsol against r²SCAN+rVV10": {"on_each_member's_sign": {"agree": 2, "disagree": 0}, "on_each_pair's_order": {"agree": 1, "disagree": 0}, "mean_difference": 0.655, "mean_absolute_difference_as_percent_of_the_mean_size": 251.9, "mean_absolute_difference_in_changes_between_members_as_percent_of_their_mean_size": 165.0}, "LDA against r²SCAN+rVV10": {"on_each_member's_sign": {"agree": 2, "disagree": 0}, "on_each_pair's_order": {"agree": 1, "disagree": 0}, "mean_difference": 1.18, "mean_absolute_difference_as_percent_of_the_mean_size": 453.8, "mean_absolute_difference_in_changes_between_members_as_percent_of_their_mean_size": 320.0}, "HSE06 against r²SCAN+rVV10": {"on_each_member's_sign": {"agree": 2, "disagree": 0}, "on_each_pair's_order": {"agree": 1, "disagree": 0}, "mean_difference": 0.015, "mean_absolute_difference_as_percent_of_the_mean_size": 13.5, "mean_absolute_difference_in_changes_between_members_as_percent_of_their_mean_size": 35.0}}}, {"quantity": "the barrier to uniform reversal with the lattice held, in meV per cell", "methods_and_checks": ["Plane-wave PAW DFT in VASP, for free-standing layers with static nuclei, each in its method's own structure. Any values in HSE06 or the RPA are instead single points on the r²SCAN+rVV10 structures. Each layer's type of structure is assumed, and it may never have been made in that form. The cell is hexagonal, with 10 atoms. The polar shift is the height of the mobile ion (Cu or Ag) over the middle of the chalcogens' two planes. The barrier is the top of the path over the polar form, with that form's lattice held. Polarisations, energies and gaps weren't checked against measurements. r²SCAN+rVV10's polar displacements are 21% off those measured in bulk crystals."], "members": [{"member": "CuLaP₂Se₆", "note": "In r²SCAN+rVV10, r²SCAN, PBEsol and LDA another form lies lower.", "r²SCAN+rVV10": 108.67, "r²SCAN": 124.69, "PBEsol": 116.15, "LDA": 132.37, "HSE06": 148.58}, {"member": "CuLaP₂S₆", "note": "In r²SCAN+rVV10, r²SCAN, PBEsol and LDA another form lies lower.", "r²SCAN+rVV10": 229.06, "r²SCAN": 246.26, "PBEsol": 214.4, "LDA": 238.37, "HSE06": 269.02}], "agreement": {"margin": 0.5, "all methods": {"on_each_member's_sign": {"agree": 2, "disagree": 0}, "on_each_pair's_order": {"agree": 1, "disagree": 0}}, "r²SCAN against r²SCAN+rVV10": {"on_each_member's_sign": {"agree": 2, "disagree": 0}, "on_each_pair's_order": {"agree": 1, "disagree": 0}, "mean_difference": 16.6, "mean_absolute_difference_as_percent_of_the_mean_size": 9.8, "mean_absolute_difference_in_changes_between_members_as_percent_of_their_mean_size": 1.0}, "PBEsol against r²SCAN+rVV10": {"on_each_member's_sign": {"agree": 2, "disagree": 0}, "on_each_pair's_order": {"agree": 1, "disagree": 0}, "mean_difference": -3.59, "mean_absolute_difference_as_percent_of_the_mean_size": 6.6, "mean_absolute_difference_in_changes_between_members_as_percent_of_their_mean_size": 18.4}, "LDA against r²SCAN+rVV10": {"on_each_member's_sign": {"agree": 2, "disagree": 0}, "on_each_pair's_order": {"agree": 1, "disagree": 0}, "mean_difference": 16.5, "mean_absolute_difference_as_percent_of_the_mean_size": 9.8, "mean_absolute_difference_in_changes_between_members_as_percent_of_their_mean_size": 12.0}, "HSE06 against r²SCAN+rVV10": {"on_each_member's_sign": {"agree": 2, "disagree": 0}, "on_each_pair's_order": {"agree": 1, "disagree": 0}, "mean_difference": 39.9, "mean_absolute_difference_as_percent_of_the_mean_size": 23.6, "mean_absolute_difference_in_changes_between_members_as_percent_of_their_mean_size": 0.0}}}, {"quantity": "the energy with no polar shift over the polar form's, on that form's lattice, in meV per cell", "methods_and_checks": ["Plane-wave PAW DFT in VASP, for free-standing layers with static nuclei, each in its method's own structure. Any values in HSE06 or the RPA are instead single points on the r²SCAN+rVV10 structures. Each layer's type of structure is assumed, and it may never have been made in that form. The cell is hexagonal, with 10 atoms. The polar shift is the height of the mobile ion (Cu or Ag) over the middle of the chalcogens' two planes. The barrier is the top of the path over the polar form, with that form's lattice held. Polarisations, energies and gaps weren't checked against measurements. r²SCAN+rVV10's polar displacements are 21% off those measured in bulk crystals."], "members": [{"member": "CuLaP₂Se₆", "note": "In r²SCAN+rVV10, r²SCAN, PBEsol and LDA another form lies lower.", "r²SCAN+rVV10": 140.41, "r²SCAN": 165.62, "PBEsol": 128.44, "LDA": 136.44, "HSE06": 149.71}, {"member": "CuLaP₂S₆", "note": "In r²SCAN+rVV10, r²SCAN, PBEsol and LDA another form lies lower.", "r²SCAN+rVV10": 264.46, "r²SCAN": 290.37, "PBEsol": 250.55, "LDA": 273.67, "HSE06": 270.34}], "agreement": {"margin": 0.5, "all methods": {"on_each_member's_sign": {"agree": 2, "disagree": 0}, "on_each_pair's_order": {"agree": 1, "disagree": 0}}, "r²SCAN against r²SCAN+rVV10": {"on_each_member's_sign": {"agree": 2, "disagree": 0}, "on_each_pair's_order": {"agree": 1, "disagree": 0}, "mean_difference": 25.6, "mean_absolute_difference_as_percent_of_the_mean_size": 12.6, "mean_absolute_difference_in_changes_between_members_as_percent_of_their_mean_size": 0.6}, "PBEsol against r²SCAN+rVV10": {"on_each_member's_sign": {"agree": 2, "disagree": 0}, "on_each_pair's_order": {"agree": 1, "disagree": 0}, "mean_difference": -12.9, "mean_absolute_difference_as_percent_of_the_mean_size": 6.4, "mean_absolute_difference_in_changes_between_members_as_percent_of_their_mean_size": 1.6}, "LDA against r²SCAN+rVV10": {"on_each_member's_sign": {"agree": 2, "disagree": 0}, "on_each_pair's_order": {"agree": 1, "disagree": 0}, "mean_difference": 2.62, "mean_absolute_difference_as_percent_of_the_mean_size": 3.3, "mean_absolute_difference_in_changes_between_members_as_percent_of_their_mean_size": 10.6}, "HSE06 against r²SCAN+rVV10": {"on_each_member's_sign": {"agree": 2, "disagree": 0}, "on_each_pair's_order": {"agree": 1, "disagree": 0}, "mean_difference": 7.59, "mean_absolute_difference_as_percent_of_the_mean_size": 3.7, "mean_absolute_difference_in_changes_between_members_as_percent_of_their_mean_size": 2.8}}}, {"quantity": "the polar shift, in Å", "methods_and_checks": ["Plane-wave PAW DFT in VASP, for free-standing layers with static nuclei, each in its method's own structure. Any values in HSE06 or the RPA are instead single points on the r²SCAN+rVV10 structures. Each layer's type of structure is assumed, and it may never have been made in that form. The cell is hexagonal, with 10 atoms. The polar shift is the height of the mobile ion (Cu or Ag) over the middle of the chalcogens' two planes. The barrier is the top of the path over the polar form, with that form's lattice held. Polarisations, energies and gaps weren't checked against measurements. r²SCAN+rVV10's polar displacements are 21% off those measured in bulk crystals."], "members": [{"member": "CuLaP₂Se₆", "note": "In r²SCAN+rVV10, r²SCAN, PBEsol and LDA another form lies lower.", "r²SCAN+rVV10": 1.247, "r²SCAN": 1.289, "PBEsol": 1.191, "LDA": 1.212}, {"member": "CuLaP₂S₆", "note": "In r²SCAN+rVV10, r²SCAN, PBEsol and LDA another form lies lower.", "r²SCAN+rVV10": 1.309, "r²SCAN": 1.332, "PBEsol": 1.277, "LDA": 1.279}], "agreement": {"margin": 0.01, "all methods": {"on_each_member's_sign": {"agree": 2, "disagree": 0}, "on_each_pair's_order": {"agree": 1, "disagree": 0}}, "r²SCAN against r²SCAN+rVV10": {"on_each_member's_sign": {"agree": 2, "disagree": 0}, "on_each_pair's_order": {"agree": 1, "disagree": 0}, "mean_difference": 0.0325, "mean_absolute_difference_as_percent_of_the_mean_size": 2.5, "mean_absolute_difference_in_changes_between_members_as_percent_of_their_mean_size": 30.6}, "PBEsol against r²SCAN+rVV10": {"on_each_member's_sign": {"agree": 2, "disagree": 0}, "on_each_pair's_order": {"agree": 1, "disagree": 0}, "mean_difference": -0.044, "mean_absolute_difference_as_percent_of_the_mean_size": 3.4, "mean_absolute_difference_in_changes_between_members_as_percent_of_their_mean_size": 38.7}, "LDA against r²SCAN+rVV10": {"on_each_member's_sign": {"agree": 2, "disagree": 0}, "on_each_pair's_order": {"agree": 1, "disagree": 0}, "mean_difference": -0.0325, "mean_absolute_difference_as_percent_of_the_mean_size": 2.5, "mean_absolute_difference_in_changes_between_members_as_percent_of_their_mean_size": 8.1}}}, {"quantity": "the gap, in eV", "methods_and_checks": ["Plane-wave PAW DFT in VASP, for free-standing layers with static nuclei, each in its method's own structure. Any values in HSE06 or the RPA are instead single points on the r²SCAN+rVV10 structures. Each layer's type of structure is assumed, and it may never have been made in that form. The cell is hexagonal, with 10 atoms. The polar shift is the height of the mobile ion (Cu or Ag) over the middle of the chalcogens' two planes. The barrier is the top of the path over the polar form, with that form's lattice held. Polarisations, energies and gaps weren't checked against measurements. r²SCAN+rVV10's polar displacements are 21% off those measured in bulk crystals."], "members": [{"member": "CuLaP₂Se₆", "note": "In r²SCAN+rVV10, r²SCAN, PBEsol and LDA another form lies lower.", "r²SCAN+rVV10": 1.781, "r²SCAN": 1.805, "PBEsol": 1.477, "PBEsol with spin–orbit coupling": 1.443, "LDA": 1.477, "HSE06": 2.471}, {"member": "CuLaP₂S₆", "note": "In r²SCAN+rVV10, r²SCAN, PBEsol and LDA another form lies lower.", "r²SCAN+rVV10": 2.258, "r²SCAN": 2.272, "PBEsol": 1.964, "PBEsol with spin–orbit coupling": 1.93, "LDA": 1.968, "HSE06": 3.083}], "agreement": {"margin": 0.02, "all methods": {"on_each_member's_sign": {"agree": 2, "disagree": 0}, "on_each_pair's_order": {"agree": 1, "disagree": 0}}, "r²SCAN against r²SCAN+rVV10": {"on_each_member's_sign": {"agree": 2, "disagree": 0}, "on_each_pair's_order": {"agree": 1, "disagree": 0}, "mean_difference": 0.019, "mean_absolute_difference_as_percent_of_the_mean_size": 0.9, "mean_absolute_difference_in_changes_between_members_as_percent_of_their_mean_size": 2.1}, "PBEsol against r²SCAN+rVV10": {"on_each_member's_sign": {"agree": 2, "disagree": 0}, "on_each_pair's_order": {"agree": 1, "disagree": 0}, "mean_difference": -0.299, "mean_absolute_difference_as_percent_of_the_mean_size": 14.8, "mean_absolute_difference_in_changes_between_members_as_percent_of_their_mean_size": 2.1}, "PBEsol with spin–orbit coupling against r²SCAN+rVV10": {"on_each_member's_sign": {"agree": 2, "disagree": 0}, "on_each_pair's_order": {"agree": 1, "disagree": 0}, "mean_difference": -0.333, "mean_absolute_difference_as_percent_of_the_mean_size": 16.5, "mean_absolute_difference_in_changes_between_members_as_percent_of_their_mean_size": 2.1}, "LDA against r²SCAN+rVV10": {"on_each_member's_sign": {"agree": 2, "disagree": 0}, "on_each_pair's_order": {"agree": 1, "disagree": 0}, "mean_difference": -0.297, "mean_absolute_difference_as_percent_of_the_mean_size": 14.7, "mean_absolute_difference_in_changes_between_members_as_percent_of_their_mean_size": 2.9}, "HSE06 against r²SCAN+rVV10": {"on_each_member's_sign": {"agree": 2, "disagree": 0}, "on_each_pair's_order": {"agree": 1, "disagree": 0}, "mean_difference": 0.758, "mean_absolute_difference_as_percent_of_the_mean_size": 37.5, "mean_absolute_difference_in_changes_between_members_as_percent_of_their_mean_size": 28.3}}}]}